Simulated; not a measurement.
{"formula": "LiNdTiO4", "space_group": "P4/nmm", "property": "relaxed structure and formation energy", "method": {"name": "r²SCAN", "program": "our DFT code", "known_error": "On compounds of trivalent lanthanides with 4f in the core in our tests, it missed measured volumes by 1.5% and five formation enthalpies by 0.1 eV per atom on average. Its competing phases and elements may have used any of our builds. Put on one zero, their energies agreed within 0.13 meV per atom in nine of ten, but about one magnetic run in fifty ended in another state."}, "notes": ["A learned potential took the relaxation's first steps, and DFT finished it. No distortion of lower symmetry was looked for, except any that an order of spins or orbitals brings, so the crystal may be unstable against one.", "The hull is built from a list of measured and predicted phases of these elements, in the same method. Most of those were relaxed by a learned potential and then loosely by DFT, which in a few left the potential's cell as it was.", "A label such as O1 counts that element's sites, in the structure's order.", "The formation energy is relative to bcc Li, double hcp Nd, ω-Ti (lower in r²SCAN than its usual form) and O₂ molecules.", "Our list of phases has no other structure of this formula, so none was compared.", "Nd is calculated as trivalent, with its 4f electrons held in the core, so their moment and levels are left out. Its PAW file is pslibrary's, regenerated with an added f projector that was set by agreement with VASP.", "Holding 4f in the core leaves false steps in formation energy from one lanthanide to the next. In our tests against measurement, and relative to La₂O₃, the sesquioxides in plain r²SCAN are bound too weakly by 0.4 eV for each Pr, 0.25 for Nd and 0.1 for Sm, and too strongly by up to 0.1 for Tb to Er and 0.2 for Tm. Gd's and Lu's, with 4f in the valence, are 0.15 and 0.2 too weak on that scale. The steps are smaller in alloys. The energy above the hull mostly cancels these steps. A frozen 4f shell overstates the lanthanides' contraction. In our r²SCAN tests against measured cells, insulators' volumes were typically 2% too large with Pr or Nd and 1 to 2% too small with Dy to Tm, against 0.5% too large with Y, La or Lu.", "The gap in r²SCAN is usually too narrow, but the 4f levels that are left out, above all Pr's and Tb's, can really lie inside a wide gap, and make the real one narrower still."], "structure": {"origin_choice": 2, "cell": {"a": 3.712, "c": 12.152}, "sites": [["Li", "2a", 0.75, 0.25, 0], ["Nd", "2c", 0.25, 0.25, 0.3833], ["Ti", "2c", 0.25, 0.25, 0.7925], ["O", "2c", 0.25, 0.25, 0.576], ["O", "2c", 0.25, 0.25, 0.939], ["O", "4f", 0.75, 0.25, 0.2485]], "relaxed_in": "r²SCAN", "before_relaxation": {"source": "a calculated one from the Materials Project", "space_group": "P4/nmm", "origin_choice": 2, "cell": {"a": 3.747, "c": 12.248}, "sites": [["Li", "2a", 0.75, 0.25, 0], ["Nd", "2c", 0.25, 0.25, 0.3841], ["Ti", "2c", 0.25, 0.25, 0.7902], ["O", "2c", 0.25, 0.25, 0.5748], ["O", "2c", 0.25, 0.25, 0.9371], ["O", "4f", 0.75, 0.25, 0.2505]]}}, "values": {"formation_energy_eV_per_atom": -3.289, "energy_above_hull_meV_per_atom": 14, "band_gap_eV": 2.87, "gap_is_direct": false, "least_direct_gap_eV": 2.95, "density_g_per_cm3": 5.22, "volume_Å3_per_atom": 11.96, "magnetic_order_without_4f_moments": "none", "dimensions_of_bonding": 3, "is_polar": false, "nearest_neighbours_Å": {"Ti–O": 1.78, "Li–O": 2.0, "Nd–O": 2.34}, "neighbours": {"Li": "4 O at 2.00 Å [LiO₄, with angles of 98 and 136°]", "Nd": "9 O (1 at 2.34, 4 at 2.48 and 4 at 2.67 Å)", "Ti": "6 O (1 at 1.78, 4 at 1.92 and 1 at 2.63 Å) [TiO₅ square pyramid]", "O1": "5 Nd (1 at 2.34 and 4 at 2.67 Å) and 1 Ti at 2.63 Å", "O2": "1 Ti at 1.78 Å and 4 Li at 2.00 Å", "O3": "2 Ti at 1.92 Å (150° apart) and 2 Nd at 2.48 Å"}, "shortest_distances_of_other_pairs_Å": {"Li–Li": 2.62, "Li–Ti": 3.13, "Nd–Ti": 3.38, "Nd–Nd": 3.71, "Ti–Ti": 3.71}, "lowest_mixture_of_other_formulas": [{"formula": "Nd2TiO5", "space_group": "Pnma", "share_of_atoms": 0.571, "formation_energy_eV_per_atom": -3.627, "structure_is_from": "the Materials Project"}, {"formula": "Li2TiO3", "space_group": "C2/c", "share_of_atoms": 0.429, "formation_energy_eV_per_atom": -2.871, "structure_is_from": "the Materials Project"}], "energy_above_that_mixture_meV_per_atom": 14}, "notes_on_the_results": {"notes": ["Through its 4 O, Li shares edges with 4 Li, and corners with 4 Li (Li–O–Li 136°) and 4 Ti. Through its 9 O, Nd shares faces with 4 Nd and 4 Ti, edges with 4 Nd, and corners with 4 Nd and 1 Ti. Through its 6 O, Ti shares faces with 4 Nd, and corners with 4 Li, 1 Nd and 4 Ti (Ti–O–Ti 150°).", "The relaxed crystal is itself among the listed phases, one from the Materials Project, and the Materials Project or the COD lists a sample in its space group.", "No moments survive from a start with parallel spins.", "The band gap is indirect, from M to Γ. The least direct gap lies at Γ."]}, "run_times": {"relaxation_and_ground_state": ["Our DFT code, r²SCAN single point, 2 runs (14 atoms): 11 s (50 k-points, spin-polarised) and 11 s (256 k-points) on 4 vCPUs (AMD EPYC).", "Our DFT code, r²SCAN relaxation (14 atoms, 50 k-points, 7 steps): 13 s on 4 vCPUs (AMD EPYC).", "Our DFT code, r²SCAN single point with band energies, 2 runs (14 atoms, 50 k-points): 9 s (bands at 18 k-points) and 12 s (bands at 57 k-points) on 4 vCPUs (AMD EPYC).", "Together these used 3.7 vCPU-minutes."]}}